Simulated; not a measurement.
{"formula": "Pa2O4Se", "space_group": "R-3m", "property": "Bader charges", "method": {"name": "r²SCAN, with Bader's analysis of the density", "program": "our DFT code", "known_error": "In our tests on over 100 crystals, our DFT code's and VASP's mean charges of an element differed by 0.01 e in the median, and by about 0.3 e at most, in perchlorates, where our DFT code's match a calculation with all the electrons."}, "notes": ["A Bader charge is not an oxidation state: in a salt it's usually smaller, and in an alloy it also counts how the atoms share the space.", "Our own script averages the atoms' charges, and gives any maximum of the density on a bond between two like atoms of a non-metal or metalloid to those atoms.", "The values leave out spin–orbit coupling.", "The remaining notes are on the crystal's structure and ground state.", "Few compounds of Pa have been made, so a missing competing phase is likelier than usual.", "Where empty 5f levels set the gap, that in r²SCAN can be far narrower than a hybrid functional's, and we haven't tested it against measurement.", "With spin–orbit coupling a gap in r²SCAN is usually too narrow, so it needn't be nearer the real one than the gap without."], "structure": {"cell": {"a": 3.871, "c": 23.098}, "sites": [["Pa", "6c", 0, 0, 0.2344], ["O", "6c", 0, 0, 0.1392], ["O", "6c", 0, 0, 0.4256], ["Se", "3a", 0, 0, 0]], "relaxed_in": "r²SCAN", "starting_structure": "a calculated one from the Alexandria database"}, "values": {"mean_charges_e": {"Pa": 2.89, "O": -1.19, "Se": -0.99}, "mean_basin_volumes_Å3": {"Pa": 15.5, "O": 10.5, "Se": 27.1}}, "ground_state": {"method": "r²SCAN", "program": "our DFT code", "energy_above_hull_meV_per_atom": 0, "magnetic_order": "none"}, "run_times": {"this_property": ["Our DFT code, r²SCAN single point with Bader charges (7 atoms, 400 k-points): 26 s on 4 vCPUs (Intel Xeon)."]}}